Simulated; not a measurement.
{"subject": "InGaZnO₄ with B on 6.25% of the Zn sites (7.7×10²⁰ cm⁻³)", "series": ["Dopants on 6.25% of the Zn sites of InGaZnO₄ (7.7×10²⁰ cm⁻³)", "B on Zn in InGaZnO₄"], "host": {"name": "InGaZnO₄", "space_group": "R3m", "conventional_vectors_ang": {"a": [-1.655, 2.867, 0.0], "b": [3.311, 0.0, 0.0], "c": [0.0, 0.0, -25.765]}, "about": "Its lattice was relaxed beforehand in our DFT code, with r²SCAN. It's a crystal with its Ga and Zn in separate layers. Real IGZO has those mixed, and in transistors is mostly amorphous.", "conduction_edge_at": "Γ", "valence_edge_at": "0.33 of the way from Γ to Z"}, "cell": {"about": "One neutral dopant in a periodic cell with the undoped lattice, so the dopants form an ordered array, all of them substitutional, with no pairs, clusters or compensating defects. It doesn't show whether so much can be dissolved, or how much of it would be active in a real sample. In particular, one neutral dopant can't form a negative DX centre by taking another's electron.", "formula": "Zn15In16Ga16O64B", "nearest_dopants_apart_ang": 11.5, "vectors_ang": [[-6.621, 3.823, 8.588], [6.621, 3.823, 8.588], [0.0, 7.646, -8.588]]}, "structure": {"method": "r²SCAN in VASP 6.6.1 (our patched build), on a k-mesh of 3×3×3, through Γ, with our own optimiser. PBEsol first relaxed 6 starts with no symmetry in a cell of 63 atoms: the dopant on its site, with its neighbours moved out or in, with a bond broken in either of two ways, and shaken. r²SCAN then relaxed the lowest few there, each with the symmetry that it nearly had, and the best once more with no symmetry and a bond stretched. The lowest, and up to three others that might be lower at this concentration, were then relaxed in this cell. A form with less symmetry is taken only if it's lower by about 0.03 eV. In r²SCAN, a dopant whose valence differs from the replaced atom's began with a moment, and unless one is given lost it, or was lower without it. A hybrid's own relaxation, which wasn't run, might trap a carrier that this leaves free.", "site": "Zn site, beside 4 O", "point_group": "3m", "keeps_the_site's_symmetry": true, "dopant's_move_ang": 0.08, "atoms'_largest_offset_from_that_point_group_ang": 0.003, "bonds_ang": ["O 1.532", "O 1.547", "O 1.547", "O 1.551"], "the_replaced_atom's_bonds_ang": ["O 1.969", "O 1.993", "O 1.993", "O 1.993"], "atoms_near_the_dopant_ang": ["B 0.000 0.000 0.000", "O 0.000 0.003 -1.532", "O 1.264 -0.728 0.515", "O -1.264 -0.728 0.515", "O 0.000 1.462 0.518", "O 0.000 0.001 2.830", "Zn -1.592 -2.792 0.110", "Zn 1.592 -2.792 0.110", "Zn -3.216 0.020 0.110", "Zn 3.216 0.020 0.110", "Zn 1.623 2.778 0.109", "Zn -1.623 2.778 0.109", "Ga 0.000 1.854 2.653", "Ga 1.605 -0.925 2.657", "Ga -1.605 -0.925 2.657", "In 1.660 -0.956 -2.881", "In -1.660 -0.956 -2.881", "In 0.000 1.919 -2.884", "O -1.653 -2.857 -1.860", "O 1.653 -2.857 -1.860", "O 1.648 2.863 -1.861", "O -1.648 2.863 -1.861", "O -3.303 -0.002 -1.860", "O 3.303 -0.002 -1.860", "O 0.000 -3.846 0.641", "O 3.331 1.926 0.641", "O -3.331 1.926 0.641", "O -1.645 -2.794 2.479", "O -3.243 -0.025 2.478", "O 1.645 -2.794 2.479", "O 3.243 -0.025 2.478", "O 1.599 2.824 2.480", "O -1.599 2.824 2.480"], "other_forms": [{"energy_over_it_eV": 0.04, "site": "Zn site, beside 4 O", "point_group": "m", "keeps_the_site's_symmetry": false, "dopant's_move_ang": 0.61, "bonds_ang": ["O 1.411", "O 1.411", "O 1.421", "O 2.645"]}], "notes": ["Another site or form lies close, and the other methods might prefer it."]}, "lattice_strain": {"method": "r²SCAN in VASP 6.6.1 (our patched build): the doped cell's stress, less the undoped cell's and corrected for the plane waves' cutoff and the forces left on its atoms, over the host's stiffness. This is the strain that would free the cell, to first order, averaged over the dopant's orientations. It includes the free carriers' own effect. The bands below are at the undoped lattice, and the gap's further change is the undoped host's under this strain, in r²SCAN.", "known_error": "Against measured lattices, for 17 dopants in Si, Ge, diamond, GaAs, GaSb and two oxides, the median error in the strain over the dopants' density was 0.25 Å³, or 9%, with every sign right, which passed our check. In those oxides, Nb's in SrTiO₃ was 1% too large, and Sn's in In₂O₃ 37% too small. It has no layered host.", "mean_linear_strain_percent": -0.235, "by_axis_percent": {"across c": -0.105, "along c": -0.495}, "linear_strain_over_the_dopants'_density_ang3": -3.07, "gap's_further_change_eV": 0.034}, "bands": {"method": "Each method is a self-consistent run in VASP 6.6.1 (our patched build) on the structure above, with a Gaussian smearing of 0.08 eV and no spin–orbit coupling. Our own script unfolds its orbitals by projecting them on the host's Bloch states. A doped cell's band edge is where most of the weight of the host's edge state has gone, so the dopant's own states may lie in the gap beyond it. Where the dopant splits degenerate states, an edge or valley is the mean of those that fold onto one k-point of the cell. Changes are from the same cell with no dopant, and an edge's own shift is against the mean potential at the cores of the host's atoms beyond the dopant's neighbours. A share on an atom is that of the weight within all the atoms' spheres. Carriers count as free where over half of their orbital (or 35%, if that gives a whole number of them) lies on the host's few states nearest the edge, or nearly all on its nearest dozen, and the edge itself holds some. Two filled orbitals that share one such state evenly count as one. The plane waves reach 430 eV, with the PAW files B_GW, Ga_d_GW, In_d_GW, O_GW and Zn_GW. The undoped host's Fermi surface for that many carriers comes from fine k-meshes of its primitive cell, in the same method, at 0 K, and gives the rigid bands' values. The unfolded band's shift and slope at one pair of k-points then give the values with the dopant, and those with the same carriers in a uniform background in its place. Those points lie away from the array's Bragg planes, on HSE06's surface for the nearest of 0.5, 1, 2 or 3 carriers in the cell. An ordered array also slows an orbital just by mixing in the host's states that it folds nearby, as a random alloy wouldn't. So the slope is divided by that which the same mixture of up to 14 of the nearest would have in the rigid bands. The Fermi level and the edges keep the array's repulsion between those states, except among nearly level ones, whose mean is taken. The optical mass is ne²/ε₀ωp², with ωp unscreened, so a measured plasma edge lies lower by about √ε∞. It has no enhancement by phonons. None of these functionals has the carriers' dynamical screening, which narrows a real doped crystal's gap, and only the hybrid has part of their exchange. The absorption edge is the lowest vertical transition that the carriers don't block, whether or not it's allowed, with no excitons or band tails. The band that holds no carriers is taken to shift as its edge does. The array folds host states near the conduction edge onto each other, and the dopant's self-consistent potential mixes them. The scattering potential is the root-mean-square matrix element between those that first become nearly level, about 1.09 eV from the edge and 0.60 Å⁻¹ apart, times the cell's volume. Where a second band is nearly level at the same wavevector, the mean includes the element with it too, which may be zero by symmetry. In the Born approximation the rate of scattering between them goes as its square. It isn't a mobility, and says nothing of scattering between other states. It's left out where the dopant mixes them strongly with further levels.", "known_error": "The masses missed our check against measured plasma energies: for 10 pairs of host and dopant, HSE06's median error was 32%, and the meta-GGAs' 19 to 34%. In HSE06, Mo in In₂O₃ got no mass, and counts as a miss. P in Ge was within 1%, Sn in In₂O₃ about 10% too light, C in GaAs 45% too heavy, and Nb in SrTiO₃ 65% too light. Two labs' masses for Al in ZnO themselves differ by a factor of 1.8. The rise of the absorption edge, or of the Fermi level over the valence edge, missed our check: for 10 donors in oxides and GaN, HSE06's was always above the measured one, by a median of 0.24 eV, or 82%, and the meta-GGAs' by 0.23 to 0.29 eV. It had the right order in 39 of the 41 pairs of one lab's samples that differ by over 0.05 eV. The gap's narrowing by carriers missed our check: for Si in β-Ga₂O₃ and Zn in GaAs, HSE06 gave only about 12% of that inferred from measurements, and the meta-GGAs about 5%. In our tests on F in ZnO and Al in Si, a cutoff of 620 eV with finer grids moved the meta-GGAs' change of gap, Fermi level and mass by at most 1%. For Al in 54 atoms of Si, a finer k-mesh moved HSE06's by 3%, 1% and under 1%. The array's shape matters. For 147 dopants in two shapes of cell, scaled to one concentration, r²SCAN's change of gap differed by a median of 0.012 eV (28% of it), and for one in ten by over 0.04 eV, or more than its own size. Between two shapes of cell, for 120 donors and acceptors in r²SCAN, the dopant's effect on the Fermi level differed by a median of 0.006 eV (2% of its depth), and for one in ten by over 0.04 eV (9%). Its effect on the mass differed by under 4% of the mass for nine in ten.", "r²SCAN, a meta-GGA": {"k_mesh": "3×3×3, through Γ", "spin": "It was run without spin.", "outcome": "Each dopant gives 1 free electron to the host's conduction band, or 7.7×10²⁰ cm⁻³.", "undoped_gap_eV": 1.746, "gap_change_eV": -0.016, "conduction_edge": {"shift_eV": -0.046, "weight_kept_percent": 98, "on_the_dopant_percent": 0.3}, "valence_edge": {"shift_eV": -0.031, "weight_kept_percent": 79, "on_the_dopant_percent": 0.0}, "free_electrons": {"with_the_dopant": {"fermi_level_above_the_conduction_edge_eV": 0.994, "fermi_level_above_the_valence_edge_eV": 2.723, "absorption_edge's_rise_eV": 0.979, "optical_mass_in_electron_masses": 0.394, "unscreened_plasma_energy_eV": 1.64}, "undoped_in_a_uniform_background": {"gap_change_eV": -0.001, "fermi_level_above_the_conduction_edge_eV": 1.003, "absorption_edge's_rise_eV": 1.003, "optical_mass_in_electron_masses": 0.389, "unscreened_plasma_energy_eV": 1.65}, "undoped_with_rigid_bands": {"fermi_level_above_the_conduction_edge_eV": 1.0, "absorption_edge's_rise_eV": 1.001, "optical_mass_in_electron_masses": 0.39, "optical_mass_by_axis": {"across c": 0.388, "along c": 0.394}, "unscreened_plasma_energy_eV": 1.65, "states_at_the_fermi_level_per_eV_cm3": 1.5e+21}}, "band_at_the_fermi_surface": {"slope_over_the_undoped_band's": 0.99, "with_only_the_seven_nearest_put_down_to_the_array": 0.99, "with_the_array's_own_slowing": 0.99, "weight_kept_percent": 97, "on_the_dopant_percent": 0.2, "on_the_replaced_atom_when_undoped_percent": 0.5}, "scattering_potential_for_electrons_eV_ang3": 14.0}, "TASK, a meta-GGA made for band gaps": {"k_mesh": "3×3×3, through Γ", "spin": "It was run without spin.", "outcome": "Each dopant gives 1 free electron to the host's conduction band, or 7.7×10²⁰ cm⁻³.", "undoped_gap_eV": 2.672, "gap_change_eV": -0.049, "conduction_edge": {"shift_eV": -0.078, "weight_kept_percent": 98, "on_the_dopant_percent": 0.3}, "valence_edge": {"shift_eV": -0.029, "weight_kept_percent": 79, "on_the_dopant_percent": 0.0}, "free_electrons": {"with_the_dopant": {"fermi_level_above_the_conduction_edge_eV": 0.913, "fermi_level_above_the_valence_edge_eV": 3.537, "absorption_edge's_rise_eV": 0.867, "optical_mass_in_electron_masses": 0.405, "unscreened_plasma_energy_eV": 1.62}, "undoped_in_a_uniform_background": {"gap_change_eV": -0.023, "fermi_level_above_the_conduction_edge_eV": 0.925, "absorption_edge's_rise_eV": 0.905, "optical_mass_in_electron_masses": 0.398, "unscreened_plasma_energy_eV": 1.63}, "undoped_with_rigid_bands": {"fermi_level_above_the_conduction_edge_eV": 0.918, "absorption_edge's_rise_eV": 0.921, "optical_mass_in_electron_masses": 0.401, "optical_mass_by_axis": {"across c": 0.396, "along c": 0.413}, "unscreened_plasma_energy_eV": 1.62, "states_at_the_fermi_level_per_eV_cm3": 1.5e+21}}, "band_at_the_fermi_surface": {"slope_over_the_undoped_band's": 0.99, "with_only_the_seven_nearest_put_down_to_the_array": 0.99, "with_the_array's_own_slowing": 0.99, "weight_kept_percent": 96, "on_the_dopant_percent": 0.2, "on_the_replaced_atom_when_undoped_percent": 0.5}, "scattering_potential_for_electrons_eV_ang3": 15.0}, "LAK, a meta-GGA made for gaps and bonding": {"k_mesh": "3×3×3, through Γ", "spin": "It was run without spin.", "outcome": "Each dopant gives 1 free electron to the host's conduction band, or 7.7×10²⁰ cm⁻³.", "undoped_gap_eV": 1.978, "gap_change_eV": -0.014, "conduction_edge": {"shift_eV": -0.044, "weight_kept_percent": 98, "on_the_dopant_percent": 0.3}, "valence_edge": {"shift_eV": -0.03, "weight_kept_percent": 79, "on_the_dopant_percent": 0.0}, "free_electrons": {"with_the_dopant": {"fermi_level_above_the_conduction_edge_eV": 0.965, "fermi_level_above_the_valence_edge_eV": 2.929, "absorption_edge's_rise_eV": 0.953, "optical_mass_in_electron_masses": 0.397, "unscreened_plasma_energy_eV": 1.63}, "undoped_in_a_uniform_background": {"gap_change_eV": 0.01, "fermi_level_above_the_conduction_edge_eV": 0.973, "absorption_edge's_rise_eV": 0.984, "optical_mass_in_electron_masses": 0.393, "unscreened_plasma_energy_eV": 1.64}, "undoped_with_rigid_bands": {"fermi_level_above_the_conduction_edge_eV": 0.971, "absorption_edge's_rise_eV": 0.973, "optical_mass_in_electron_masses": 0.393, "optical_mass_by_axis": {"across c": 0.39, "along c": 0.399}, "unscreened_plasma_energy_eV": 1.64, "states_at_the_fermi_level_per_eV_cm3": 1.5e+21}}, "band_at_the_fermi_surface": {"slope_over_the_undoped_band's": 0.99, "with_only_the_seven_nearest_put_down_to_the_array": 0.99, "with_the_array's_own_slowing": 0.99, "weight_kept_percent": 97, "on_the_dopant_percent": 0.2, "on_the_replaced_atom_when_undoped_percent": 0.5}, "scattering_potential_for_electrons_eV_ang3": 13.0}, "no_result": {"HSE06": "It wasn't run in this cell."}, "agreement": "The methods agree on the number of free carriers. At the undoped lattice the gap narrows in r²SCAN, TASK and LAK. Against the rigid bands', the optical mass changes by no more than 8% in r²SCAN, TASK and LAK."}, "run_times": ["PBEsol relaxation of a doped cell in VASP, 6 runs (63 atoms): 547 to 890 s each on 8 vCPUs (AMD EPYC).", "r²SCAN relaxation of a doped cell in VASP, 7 runs (63 to 112 atoms): 3,513 to 10,272 s each on 32 vCPUs (AMD EPYC, Intel Xeon).", "r²SCAN bands of the doped cell in VASP (112 atoms): 2,935 s on 32 vCPUs (AMD EPYC).", "r²SCAN bands of the undoped cell in VASP (112 atoms): 1,329 s on 32 vCPUs (Intel Xeon).", "r²SCAN bands of the undoped cell with carriers in a uniform background in VASP (112 atoms): 1,928 s on 32 vCPUs (AMD EPYC).", "TASK bands of the doped cell in VASP (112 atoms): 2,191 s on 32 vCPUs (AMD EPYC).", "TASK bands of the undoped cell in VASP (112 atoms): 3,031 s on 32 vCPUs (AMD EPYC).", "TASK bands of the undoped cell with carriers in a uniform background in VASP (112 atoms): 2,335 s on 32 vCPUs (AMD EPYC).", "LAK bands of the doped cell in VASP (112 atoms): 2,284 s on 32 vCPUs (AMD EPYC).", "LAK bands of the undoped cell in VASP (112 atoms): 1,080 s on 32 vCPUs (Intel Xeon).", "LAK bands of the undoped cell with carriers in a uniform background in VASP (112 atoms): 1,717 s on 32 vCPUs (AMD EPYC).", "r²SCAN stress of the doped cell in VASP (112 atoms): 3,047 s on 32 vCPUs (AMD EPYC).", "r²SCAN stress of the undoped cell in VASP (112 atoms): 1,818 s on 32 vCPUs (AMD EPYC)."]}